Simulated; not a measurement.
{"formula": "Ba2CaSnSe4", "space_group": "P2/m", "property": "dielectric response", "method": {"name": "r²SCAN perturbation theory for the field, and r²SCAN+rVV10 finite displacements for the vibrations, at 0 K", "program": "dft", "known_error": "In our tests against measurements, in r²SCAN, electronic permittivities of main-group and closed-shell compounds were typically 4% too high (65 crystals), and static ones from 20 to 40 were 16% off (20, mostly measured at room temperature)."}, "notes": ["The indices and the reflectance, at normal incidence, hold well below the gap and above the vibrations, and the polarisability is by Clausius and Mossotti's relation. A single permittivity is a mean over directions, and the single index and the reflectance follow from the mean electronic permittivity. The principal indices are listed lowest first, and the birefringence is their spread.", "Tensors have x along a and y in the plane of a and b, and a Born tensor is that of the atom at its site's listed position, with a row for each direction of the field. An element's sites are numbered in the structure's order.", "The listed frequencies are harmonic, at Γ and transverse, with each degenerate set given once. Stability away from Γ wasn't calculated.", "The values leave out spin–orbit coupling.", "The remaining notes are on the crystal's structure and ground state.", "The gap in r²SCAN+rVV10 is typically 20 to 30% too narrow, by our tests."], "values": {"static_permittivity": 35.2, "electronic_permittivity": 6.62, "ionic_permittivity": 28.6, "refractive_index": 2.57, "principal_refractive_indices": [2.517, 2.58, 2.621], "birefringence": 0.104, "reflectance_below_the_gap": 0.194, "electronic_polarisability_Å3_per_formula_unit": 38.8, "static_permittivity_tensor": [[20.7, 0, -3.7], [0, 63.8, 0], [-3.7, 0, 21.0]], "electronic_permittivity_tensor": [[6.39, 0, -0.12], [0, 6.87, 0], [-0.12, 0, 6.6]], "born_charges_e": [{"site": "Ba1", "mean": 2.77, "tensor": [[3.11, 0, 0.19], [0, 2.31, 0], [0.21, 0, 2.89]]}, {"site": "Ba2", "mean": 2.5, "tensor": [[3.03, 0, 0.3], [0, 2.42, 0], [0.21, 0, 2.05]]}, {"site": "Ca", "mean": 2.25, "tensor": [[1.64, 0, -0.23], [0, 2.34, 0], [-0.17, 0, 2.78]]}, {"site": "Sn", "mean": 3.79, "tensor": [[3.19, 0, -0.46], [0, 4.58, 0], [-0.44, 0, 3.62]]}, {"site": "Se1", "mean": -2.69, "tensor": [[-2.98, 0, 0.51], [0, -2.35, 0], [0.52, 0, -2.76]]}, {"site": "Se2", "mean": -2.97, "tensor": [[-2.51, 0, -0.41], [0, -3.48, 0], [-0.42, 0, -2.91]]}], "infrared_active_frequencies_cm-1": [29, 45, 56, 64, 79, 97, 98, 110, 113, 113, 125, 138, 152, 172, 191], "permittivity_that_each_adds": [16.3, 1.77, 0.02, 1.52, 0.51, 0.53, 0.68, 2.47, 1.09, 1.09, 0.78, 0.24, 0.92, 0.44, 0.21], "other_optical_frequencies_cm-1": [109, 111, 120, 120, 144, 146], "highest_polar_longitudinal_frequency_cm-1": 213}, "structure": {"cell": {"a": 7.681, "b": 4.445, "c": 7.739, "beta": 109.38}, "sites": [["Ba", "1a", 0, 0, 0], ["Ba", "1f", 0, 0.5, 0.5], ["Ca", "1e", 0.5, 0.5, 0], ["Sn", "1g", 0.5, 0, 0.5], ["Se", "2m", 0.2748, 0, 0.7617], ["Se", "2n", 0.2724, 0.5, 0.2532]], "relaxed_in": "r²SCAN+rVV10", "starting_structure": "a calculated one from the Alexandria database"}, "ground_state": {"method": "r²SCAN+rVV10", "program": "dft", "energy_above_hull_meV_per_atom": 75, "magnetic_order": "none"}, "notes_on_the_results": {"notes": ["Of the 28.6 that the ions add to the mean permittivity, 16.3 comes from the vibration at 29 cm⁻¹ (kinetic energy 67% Sn, 17% Ba and 16% Se) and 2.47 from that at 110 cm⁻¹ (56% Se and 35% Ba). The polar vibrations' mean frequency, weighted by what each adds and taken over inverse squares, is 36 cm⁻¹.", "The lowest optical vibration's kinetic energy is 67% Sn, 17% Ba and 16% Se, and the highest one's 82% Ca.", "The structure's symmetry forbids piezoelectricity."]}, "run_times": {"this_property": ["r²SCAN+rVV10 finite-difference Γ-point phonons with their ground state (8 atoms, 54 k-points): 59 s on 16 vCPUs (Intel Xeon).", "r²SCAN DFPT permittivity and Born charges with their ground state (8 atoms, 54 k-points, further k-points of its own for the field's response): 30 s on 16 vCPUs (AMD EPYC).", "Together these used 24 vCPU-minutes."]}}